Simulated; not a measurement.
{"material": "Cr(110) on BN(110) (zinc blende structure)", "family": "metal films on covalent crystals", "design": {"metal": "Cr(110)", "substrate": "cBN(110)"}, "interface": "Cr(110) on BN(110) (zinc blende structure)", "metal_structure": "bcc", "model": "A clean film on a clean face, at 0 K. It is strained to a common cell with at least six of its atoms to a layer, and never to a smaller one or a multiple of that, even where the two lattices match, so it usually meets the face at many different sites. The work of adhesion is the work to part them, or twice the metal's surface energy if that is less. The contact angle follows from it by the Young–Dupré equation.", "method": "r²SCAN+rVV10 with PAW at 450 eV, in our DFT code. The learned potential PET-MAD searched for the face's reconstruction and the film's placing, and DFT relaxed the lowest that it found, with the ceramic's lower half held and the film's outer layers rigid. There is no dipole correction. Each material's crystal and surface energy, and an insulator's band edges, were calculated once beforehand, and aren't among this design's timed runs.", "check_against_measurements": {"summary": "This method failed its check. The work of adhesion was compared with published wetting, mostly read at second hand. Nearly all is of liquid drops, whose works were divided by 0.78, the median ratio of the liquids' measured tensions to the calculated surface energies. On 27 pairs, changes were 0.65 J/m² off, where 0.45 was allowed and predicting none gives 0.61, and the values were 0.7 J/m² too high on average, perhaps because the measured faces were oxidised. Changes of metal on one crystal were 0.44 off, against 0.70, and changes of crystal 0.92, against 0.36. The angle was not scored, and the height and the barrier are unchecked. Only six of the listed crystals were compared, and no film of Sb, Bi or a compound.", "properties": {}}, "warnings": ["This method makes chromium far too magnetic, with 2.4 to 2.8 μB inside test films and a lattice constant of 2.945 Å in our DFT code, and 2.7 μB and 2.950 Å for the crystal in VASP, against a measured 0.62 μB and 2.884 Å (as quoted by Harris-Lee et al. 2021, arXiv:2103.02532). Held nonmagnetic, in cells of other strains, its surface energy was a quarter higher, and its work to part about 0.1 J/m² higher on three oxides and 1.0 higher on one nitride. So its values needn't be real chromium's.", "The pair was screened for reactions by a potential with no spin, which can miss this metal's."], "work_of_adhesion_J_per_m2": 2.85, "work_to_part_J_per_m2": 2.85, "work_to_part_before_sides_relax_J_per_m2": 4.42, "work_to_part_by_PET_MAD_J_per_m2": 3.2, "given_back_as_sides_relax_J_per_m2": {"film": 0.21, "ceramic": 1.37}, "contact_angle_degrees": 95, "metal_surface_energy_J_per_m2": 3.13, "ceramic_surface_energy_mean_of_both_faces_J_per_m2": 3.31, "first_layer_above_highest_ceramic_atom_angstrom": 1.75, "first_layer_to_nearest_ceramic_atom": {"Cr–B": {"least_angstrom": 2.17, "mean_angstrom": 2.26, "film_atoms": 6, "film_atoms_near_the_least": 6, "near_means_within_angstrom": 0.35}, "Cr–N": {"least_angstrom": 2.1, "mean_angstrom": 2.16, "film_atoms": 6, "film_atoms_near_the_least": 6, "near_means_within_angstrom": 0.35}}, "in_the_top_angstrom_of_a_cell_of_the_bare_face": "1 N and 1 B", "area_angstrom2": 36.8, "film_principal_strains": [-0.0001, -0.0001], "angle_as_laid_between_film_shortest_in_plane_bond_and_face_shortest_repeat_degrees": 0.0, "k_mesh": [5, 4, 1], "electron_barrier_with_HSE06_edges_eV": 2.85, "ceramic_HSE06_gap_on_its_mesh_eV": 5.8, "barrier_range_over_the_middle_atoms_eV": 0.24, "barrier_definition": "The bulk's HSE06 conduction edge, lined up on the electrostatic potential at the slab's middle atoms, less the slab's r²SCAN+rVV10 Fermi level. The range is the span of those atoms' line-ups. That span is between single sites of a thin, relaxed slab, and isn't the mean's error. In 173 test designs the innermost atoms alone moved the mean by at most about 0.25 eV.", "bulk_HSE06_and_r2SCAN_edges_seconds_on_16_CPUs": 7, "structure_relaxed_by_PET_MAD": {"cell_angstrom": [[5.101, 0.0, 0.0], [0.0, 7.213, 0.0], [0.0, 0.0, 26.357]], "elements": ["B", "B", "B", "B", "N", "N", "N", "N", "B", "B", "B", "B", "N", "N", "N", "N", "B", "B", "B", "B", "N", "N", "N", "N", "B", "B", "B", "B", "N", "N", "N", "N", "B", "B", "B", "B", "N", "N", "N", "N", "B", "B", "B", "B", "N", "N", "N", "N", "B", "B", "B", "B", "N", "N", "N", "N", "Cr", "Cr", "Cr", "Cr", "Cr", "Cr", "Cr", "Cr", "Cr", "Cr", "Cr", "Cr", "Cr", "Cr", "Cr", "Cr", "Cr", "Cr", "Cr", "Cr", "Cr", "Cr", "Cr", "Cr"], "positions_angstrom": [[1.276, 1.615, 5.712], [1.276, 5.222, 5.712], [3.826, 1.615, 5.712], [3.826, 5.222, 5.712], [0.0, 0.953, 5.5], [0.0, 4.559, 5.5], [2.551, 0.953, 5.5], [2.551, 4.559, 5.5], [0.0, 7.201, 6.72], [0.0, 3.594, 6.72], [2.55, 7.201, 6.72], [2.55, 3.594, 6.72], [1.275, 2.718, 6.745], [1.275, 6.325, 6.745], [3.826, 2.718, 6.745], [3.826, 6.325, 6.745], [1.275, 1.793, 8.065], [1.275, 5.4, 8.065], [3.826, 1.793, 8.065], [3.826, 5.4, 8.065], [0.0, 0.895, 8.053], [0.0, 4.502, 8.053], [2.55, 0.895, 8.053], [2.55, 4.502, 8.053], [0.0, 0.0, 9.327], [0.0, 3.607, 9.327], [2.55, 0.0, 9.327], [2.55, 3.607, 9.327], [1.275, 2.705, 9.327], [1.275, 6.312, 9.327], [3.825, 2.705, 9.327], [3.825, 6.312, 9.327], [1.276, 1.804, 10.597], [1.275, 5.403, 10.59], [3.826, 1.804, 10.597], [3.825, 5.403, 10.59], [0.0, 0.904, 10.609], [-0.0, 4.505, 10.607], [2.551, 0.904, 10.609], [2.55, 4.505, 10.607], [0.006, 7.218, 11.885], [-0.004, 3.585, 11.887], [2.556, 7.218, 11.885], [2.546, 3.585, 11.887], [1.276, 2.706, 11.889], [1.273, 6.335, 11.874], [3.826, 2.706, 11.889], [3.823, 6.335, 11.874], [1.306, 1.748, 13.103], [1.252, 5.386, 13.069], [3.856, 1.748, 13.103], [3.802, 5.386, 13.069], [0.012, 0.905, 13.157], [-0.021, 4.529, 13.119], [2.563, 0.905, 13.157], [2.529, 4.529, 13.119], [5.299, 1.819, 14.992], [7.216, -0.452, 14.898], [8.875, 4.243, 14.851], [7.849, 1.819, 14.992], [4.666, -0.452, 14.898], [6.325, 4.243, 14.851], [7.103, 3.071, 16.84], [8.83, 0.645, 16.873], [5.442, 5.459, 16.795], [6.28, 0.645, 16.873], [7.993, 5.459, 16.795], [4.552, 3.071, 16.84], [5.421, 1.857, 18.775], [7.121, -0.547, 18.775], [8.821, 4.262, 18.775], [7.971, 1.857, 18.775], [4.571, -0.547, 18.775], [6.271, 4.261, 18.775], [7.121, 3.059, 20.857], [8.821, 0.655, 20.857], [5.421, 5.464, 20.857], [6.271, 0.655, 20.857], [7.971, 5.464, 20.857], [4.571, 3.059, 20.857]]}, "structure_relaxed_by_DFT": {"cell_angstrom": [[5.101, 0.0, 0.0], [0.0, 7.213, 0.0], [0.0, 0.0, 26.357]], "elements": ["B", "B", "B", "B", "N", "N", "N", "N", "B", "B", "B", "B", "N", "N", "N", "N", "B", "B", "B", "B", "N", "N", "N", "N", "B", "B", "B", "B", "N", "N", "N", "N", "B", "B", "B", "B", "N", "N", "N", "N", "B", "B", "B", "B", "N", "N", "N", "N", "B", "B", "B", "B", "N", "N", "N", "N", "Cr", "Cr", "Cr", "Cr", "Cr", "Cr", "Cr", "Cr", "Cr", "Cr", "Cr", "Cr", "Cr", "Cr", "Cr", "Cr", "Cr", "Cr", "Cr", "Cr", "Cr", "Cr", "Cr", "Cr"], "positions_angstrom": [[1.276, 1.615, 5.712], [1.276, 5.222, 5.712], [3.826, 1.615, 5.712], [3.826, 5.222, 5.712], [0.0, 0.953, 5.5], [0.0, 4.559, 5.5], [2.551, 0.953, 5.5], [2.551, 4.559, 5.5], [0.0, 7.201, 6.72], [0.0, 3.594, 6.72], [2.55, 7.201, 6.72], [2.55, 3.594, 6.72], [1.275, 2.718, 6.745], [1.275, 6.325, 6.745], [3.826, 2.718, 6.745], [3.826, 6.325, 6.745], [1.275, 1.793, 8.065], [1.275, 5.4, 8.065], [3.826, 1.793, 8.065], [3.826, 5.4, 8.065], [0.0, 0.895, 8.053], [0.0, 4.502, 8.053], [2.55, 0.895, 8.053], [2.55, 4.502, 8.053], [0.0, 0.0, 9.327], [0.0, 3.607, 9.327], [2.55, 0.0, 9.327], [2.55, 3.607, 9.327], [1.275, 2.705, 9.327], [1.275, 6.312, 9.327], [3.825, 2.705, 9.327], [3.825, 6.312, 9.327], [1.275, 1.804, 10.606], [1.276, 5.402, 10.601], [3.825, 1.804, 10.606], [3.826, 5.402, 10.601], [-0.0, 0.906, 10.61], [0.001, 4.504, 10.607], [2.55, 0.906, 10.61], [2.551, 4.504, 10.607], [0.009, 7.206, 11.883], [-0.009, 3.6, 11.904], [2.56, 7.206, 11.883], [2.541, 3.6, 11.904], [1.279, 2.708, 11.899], [1.27, 6.326, 11.869], [3.829, 2.708, 11.899], [3.821, 6.326, 11.869], [1.33, 1.743, 13.108], [1.228, 5.412, 13.116], [3.88, 1.743, 13.108], [3.778, 5.412, 13.116], [0.04, 0.887, 13.169], [-0.044, 4.537, 13.139], [2.591, 0.887, 13.169], [2.506, 4.537, 13.139], [5.523, 1.673, 15.078], [7.401, -0.621, 14.817], [9.066, 3.947, 14.859], [8.073, 1.673, 15.078], [4.851, -0.621, 14.817], [6.516, 3.947, 14.859], [7.31, 2.906, 17.009], [9.01, 0.474, 17.019], [5.653, 5.305, 16.933], [6.46, 0.474, 17.019], [8.204, 5.305, 16.933], [4.759, 2.906, 17.009], [5.625, 1.697, 19.067], [7.325, -0.707, 19.067], [9.025, 4.102, 19.067], [8.175, 1.697, 19.067], [4.775, -0.707, 19.067], [6.475, 4.102, 19.067], [7.325, 2.899, 21.15], [9.025, 0.495, 21.15], [5.625, 5.304, 21.15], [6.475, 0.495, 21.15], [8.175, 5.304, 21.15], [4.775, 2.899, 21.15]]}, "run_times": ["search of a film's placings with PET-MAD (80 atoms): 35 s on 16 vCPUs (Intel Xeon).", "r²SCAN+rVV10 relaxation of a slab in our DFT code, 7 runs (24 to 80 atoms): 49 to 932 s each on 16 vCPUs (AMD EPYC, Intel Xeon).", "r²SCAN+rVV10 levels of a slab in our DFT code (80 atoms): 92 s on 16 vCPUs (Intel Xeon)."]}